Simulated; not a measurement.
{"formula": "GdTe3", "space_group": "Cmcm", "property": "magnetic ground state among collinear orders", "method": {"name": "r²SCAN+rVV10", "program": "dft", "known_error": "On compounds whose moments are Gd's in our tests, it told rightly whether a magnet has a net moment or is an antiferromagnet in 74 of 88, and gave a net moment to 14 of the 68 antiferromagnets. Its competing phases and elements may have used one too. Put on one zero, their energies agreed within 0.13 meV per atom in nine of ten, but about one magnetic run in fifty ended in another state."}, "notes": ["The moments are spins alone, and a site's is that within a sphere whose radius is about 0.4 of its atom's shortest bond.", "The values with spin–orbit coupling rest on a further run, with no atom moved and the spins started along c. All the others leave it out."], "caution": "Some of these results are doubtful; see the notes after them.", "values": {"magnetic_order": "antiferromagnetic", "kind_of_order_is_decided_in_this_method": true, "net_moment_μB_per_formula_unit": 0.0, "site_moments_μB": {"Gd": [7.07, -7.07]}, "with_spin_orbit": {"sizes_of_spin_moments_μB": {"Gd": 7.04}}, "without_it_on_the_same_k_points": {"sizes_of_spin_moments_μB": {"Gd": 7.07}}, "list_of_orders": [{"order": "the ground state's order (spins opposed in half of the Gd–Gd pairs at 4.32 Å, half at 5.14 Å, all at 6.11 Å and none at 9.12 Å)", "energy_meV_per_magnetic_atom": -4.3}, {"order": "spins opposed in half of the Gd–Gd pairs at 4.32 Å, half at 5.14 Å, all at 6.11 Å and all at 9.12 Å", "energy_meV_per_magnetic_atom": -4.2}, {"order": "spins opposed in half of the Gd–Gd pairs at 4.32 Å, half at 5.14 Å, all at 6.11 Å and half at 9.12 Å", "energy_meV_per_magnetic_atom": -4.0}, {"order": "spins opposed in none of the Gd–Gd pairs at 4.32 Å, none at 5.14 Å, none at 6.11 Å and all at 9.12 Å", "energy_meV_per_magnetic_atom": -0.2}, {"order": "parallel spins", "energy_meV_per_magnetic_atom": 0}]}, "structure": {"cell": {"a": 4.293, "b": 25.854, "c": 4.368}, "sites": [["Gd", "4c", 0, 0.17, 0.25], ["Te", "4c", 0, 0.2946, 0.25], ["Te", "4c", 0, 0.5725, 0.25], ["Te", "4c", 0, 0.9273, 0.25]], "relaxed_in": "r²SCAN+rVV10", "starting_structure": "a calculated one from the Open Quantum Materials Database"}, "ground_state": {"method": "r²SCAN+rVV10", "program": "dft", "energy_above_hull_meV_per_atom": 0}, "notes_on_the_results": {"notes": ["By their coarse meshes of k-points, the list's energies can be several meV off.", "Spins are opposed in all of the Gd–Gd pairs at 4.29 Å and in none at 4.37 Å. The spins form (110) layers 1.4 to 2.8 Å apart, two up and two down. The pairs that Te bridges at over 140° are Gd–Te–Gd at 6.12 Å (147°), all opposed.", "This is the lowest state found from eight collinear starts. The list's distances and energies, per Gd, are from rougher runs with fewer k-points, on the structure relaxed from parallel spins. With the two compared states relaxed and with the full k-points, this state lies 4.1 meV per Gd below parallel spins. The list leaves out further states, from +0.6 up.", "r²SCAN+rVV10 can choose the wrong magnetic order in a metal."]}}